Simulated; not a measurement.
{"formula": "Na4Ce3PuS8", "space_group": "R-3m", "property": "a calculation that gave no result", "of": {"calculation": "harmonic phonons", "settings": {"functional": "r2SCAN", "listed": true}}, "method": {"name": "harmonic phonons, for the crystal as relaxed in r²SCAN", "program": "dft"}, "notes": ["The remaining notes are on the crystal's structure and ground state.", "r²SCAN leaves the 4f electron of trivalent Ce at the Fermi level, which can make an insulator a metal. A partly filled 4f shell has several states in r²SCAN, and a calculation can end in one that is up to 0.1 eV per atom above the lowest.", "A partly filled 5f shell has several states in r²SCAN, and a calculation can end in one that is up to 0.1 eV per atom above the lowest, with another gap and another ranking of the magnetic orders.", "r²SCAN puts the filled 5f levels of plutonium too high and the empty ones too low, so the real gap may be much wider than r²SCAN's.", "r²SCAN can choose the wrong magnetic order, or give one to a crystal that really has none."], "caution": "Some of these results are doubtful; see the notes after them.", "structure": {"cell": {"a": 8.307, "c": 19.788}, "sites": [["Na", "3a", 0, 0, 0], ["Na", "9e", 0.5, 0, 0], ["Ce", "9d", 0.5, 0, 0.5], ["Pu", "3b", 0, 0, 0.5], ["S", "6c", 0, 0, 0.2454], ["S", "18h", 0.1651, 0.8349, 0.5776]], "relaxed_in": "r²SCAN", "starting_structure": "a calculated one from the Alexandria database"}, "ground_state": {"method": "r²SCAN", "program": "dft", "energy_above_hull_meV_per_atom": 0, "magnetic_order": "antiferromagnetic"}, "notes_on_the_results": {"notes": ["The spectrum isn't settled, since in the runs for the forces the crystal didn't keep the energy or the gap with which it relaxed.", "The remaining notes are on the crystal's structure and ground state.", "The ground state's moments on plutonium are the spins alone, without the orbital moments that spin–orbit coupling brings. The real moments on plutonium, and their order, may be quite different, or they may vanish.", "The ground state's band edges weren't searched for again with spin–orbit coupling, so its gap with that may be too wide."]}, "run_times": {"this_calculation": ["r²SCAN single point (32 atoms, 96 k-points, spin-polarised): 9.1 min on 16 vCPUs (AMD EPYC)."]}}